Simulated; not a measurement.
{"formula": "Sr2CoPdO6", "space_group": "P-1", "property": "altermagnetism and spin splitting", "method": {"name": "r²SCAN+U (U = 2.3 eV on Co)", "program": "dft", "known_error": "Its classing of a given order agreed with a second analysis for all 137 antiferromagnets in our tests, so it is as sure as the calculated order and structure."}, "notes": ["These values belong to the calculated collinear order, which may well not be the real one, and another order would have others.", "The remaining notes are on the crystal's structure and ground state.", "In our tests on oxides, the gap in r²SCAN with a U missed measured ones by 0.5 eV on average, and was about as often too wide as too narrow.", "r²SCAN+U can choose the wrong magnetic order, or give one to a crystal that really has none.", "With a U, an order of the d orbitals can distort a crystal far more than it really does."], "structure": {"cell": {"a": 5.487, "b": 5.543, "c": 9.724, "alpha": 77.01, "beta": 74.43, "gamma": 60.74}, "sites": [["Sr", "2i", 0.1356, 0.1163, 0.6204], ["Sr", "2i", 0.2642, 0.3095, 0.1443], ["Co", "1a", 0, 0, 0], ["Co", "1h", 0.5, 0.5, 0.5], ["Pd", "2i", 0.429, 0.3733, 0.7729], ["O", "2i", 0.1554, 0.5835, 0.6394], ["O", "2i", 0.2156, 0.6227, 0.923], ["O", "2i", 0.2211, 0.8669, 0.1413], ["O", "2i", 0.268, 0.1105, 0.8598], ["O", "2i", 0.367, 0.8511, 0.3999], ["O", "2i", 0.3883, 0.4021, 0.3629]], "relaxed_in": "r²SCAN+U (U = 2.3 eV on Co)", "starting_structure": "a calculated one from the Alexandria database"}, "values": {"is_altermagnet": false, "largest_spin_moment_within_a_sphere_μB": 2.65}, "ground_state": {"method": "r²SCAN+U", "program": "dft", "energy_above_hull_meV_per_atom": 25, "magnetic_order": "antiferromagnetic"}, "notes_on_the_results": {"notes": ["In the calculated order, spins are opposed in all of the Co1–Co1 pairs at 5.49 Å and in all of the Co2–Co2 pairs at 5.49 Å. An element's sites are numbered as they come in the structure. The real crystal's pattern can be another.", "It isn't an altermagnet, since a translation takes one spin's atoms to the other's, which makes the two spins' bands the same at every k-point. None of the orders that were searched is one.", "The remaining notes are on the crystal's structure and ground state.", "The crystal's relaxation began in space group R-3m with 20 atoms in the primitive cell, and didn't keep that symmetry."]}}